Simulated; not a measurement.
{"formula": "Cu3AsS4", "space_group": "Pmn2_1", "property": "dielectric response", "method": {"name": "r²SCAN perturbation theory, at 0 K", "program": "dft", "known_error": "In our tests against measurements, in r²SCAN, electronic permittivities were typically 5% off (81 crystals)."}, "notes": ["The remaining notes are on the crystal's structure and ground state.", "r²SCAN puts Cu's and Ag's filled d levels too high, so such a compound's gap is typically 0.6 to 1.1 eV too narrow, and can close."], "caution": "Some of these results are doubtful; see the notes after them.", "values": {"static_permittivity": null, "electronic_permittivity": null, "ionic_permittivity": null, "refractive_index": null, "principal_refractive_indices": null, "birefringence": null, "reflectance_below_the_gap": null, "electronic_polarisability_Å3_per_formula_unit": null, "static_permittivity_tensor": null, "electronic_permittivity_tensor": null, "born_charges_e": null, "infrared_active_frequencies_cm-1": null, "permittivity_that_each_adds": null, "other_optical_frequencies_cm-1": null, "highest_polar_longitudinal_frequency_cm-1": null}, "structure": {"cell": {"a": 7.373, "b": 6.407, "c": 6.127}, "sites": [["Cu", "2a", 0, 0.1595, 0], ["Cu", "4b", 0.2494, 0.3285, 0.5047], ["As", "2a", 0, 0.83, 0.498], ["S", "2a", 0, 0.1575, 0.3719], ["S", "2a", 0, 0.8268, 0.8646], ["S", "4b", 0.2489, 0.6626, 0.3747]], "relaxed_in": "r²SCAN", "starting_structure": "a measured one from the Crystallography Open Database"}, "ground_state": {"method": "r²SCAN", "program": "dft", "energy_above_hull_meV_per_atom": 24, "magnetic_order": "none"}, "notes_on_the_results": {"notes": ["The k-mesh may be coarse for the vibrations. It wasn't refined further, since a small error in their forces would change the static permittivity by under 4%.", "The numbers that follow are only as calculated, and are too unsure to count as results. In r²SCAN the least direct gap is only 0.16 eV, under our limit of 0.3 eV, below which the response to a field may not be converged.", "Electronic permittivity ε∞, with the ions held: 14.93 along a, 14.74 along b and 13.78 along c, with a mean of 14.48. Well below the gap and above the vibrations, the mean gives a refractive index of 3.806, and the birefringence is 0.153. The least direct gap is only 0.16 eV in r²SCAN, whose gaps are usually too narrow, so the electronic permittivity and the figures that grow with it may be too large. In our tests r²SCAN's ε∞ was 7% above measurement in GaAs, but 29% in Cu₂O, whose band edge has d states.", "Born charges in e, as means over directions: Cu1 +0.63 (principal values +0.42, +0.70 and +0.76), Cu2 +0.65, As +2.50 (principal values +2.06, +2.70 and +2.74), S1 −1.07 (principal values −1.99, −0.86 and −0.36), S2 −0.93 (principal values −1.45, −0.89 and −0.45), S3 −1.21 (principal values −2.22, −0.94 and −0.47). For a shift and a field along c they are +0.69, +0.60, +2.72, −1.15, −1.42 and −1.02.", "Static permittivity, with the ions free and the cell held: 16.9 along a, 15.8 along b and 15.1 along c, with a mean of 15.9. Of the 1.45 that the ions add to the mean permittivity, 0.25 comes from the vibration at 323 cm⁻¹ (kinetic energy 73% S and 24% As), 0.23 from that at 261 cm⁻¹ (77% S and 16% Cu) and 0.18 from that at 348 cm⁻¹ (69% S and 31% As). The lowest vibration that adds 0.1 or more is at 81 cm⁻¹ (79% Cu and 16% S), and adds 0.13. The polar vibrations' mean frequency, weighted by what each adds and taken over inverse squares, is 182 cm⁻¹.", "Optical vibrations at Γ, without the longitudinal shift, run from 63 to 348 cm⁻¹, and number 45. The lowest optical vibration's kinetic energy is 77% Cu and 22% S, and the highest one's 70% S and 30% As. With the field that a long polar wave brings, the highest frequency in any direction is 354 cm⁻¹."]}, "run_times": {"this_property": ["r²SCAN DFPT Γ-point phonons, permittivity and Born charges with their ground state (16 atoms, 150 k-points, 1,694-point k-mesh for the density and further k-points of its own for the field's response): 20 s on one H100 GPU."]}}